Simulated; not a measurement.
{"formula": "Lu3Pd2Ga9", "space_group": "Immm", "property": "orbital make-up of the electronic states", "method": {"name": "r²SCAN, with Löwdin's projections of the states", "program": "our DFT code", "known_error": "In our tests on 61 crystals, our DFT code and VASP agreed within 0.05 eV on a centre and 1 point on a share nine times in ten, but another choice of orbitals often changes a share by 10 to 60% of itself, and typically moves a centre by 0.1 eV, or by 0.3 for an early metal's d and 0.7 for a metal's p."}, "notes": ["Our DFT code projects the states on free atoms' orbitals, made orthogonal by Löwdin's method, and our own script averages over energy, so counts and shares are approximate.", "A shell's centre is the mean energy of the middle 80% of its filled states, over all its element's atoms, and its marks are the means around their 10% and 90% points. Its count includes its share of the bonds, so a formally empty shell has one too.", "Energies are from the Fermi level, and states are counted down to −12 eV, or −17 for Lu 5d, Ga 4s and Ga 4p. A shell may have gaps between its marks, so its centre is a mean and needn't be a level. Weight in a distant band can pull a mark far out, and the centre too.", "Densities of states are of both spins, and are converged to about 5%, except beside narrow peaks and in dips. Those at the Fermi level are averaged over about 0.1 eV, so beside a steep edge they take in its tail.", "The rest of the states lies in shells that aren't named, such as most elements' outer s, or in no orbital, as between the atoms. Most metals' empty p shells aren't projected on, so their neighbours' counts and shares take in part of that weight.", "The d shell of Lu is wide enough to take in part of the neighbours' states, so its weight in the filled states and at the Fermi level can be too high.", "r²SCAN puts Lu's filled 4f levels too high, so their centre is too shallow.", "These states are calculated without spin–orbit coupling, which would split Lu 4f."], "structure": {"cell": {"a": 4.21, "b": 9.376, "c": 12.306}, "sites": [["Lu", "2a", 0, 0, 0], ["Lu", "4i", 0, 0, 0.3002], ["Pd", "4h", 0, 0.1838, 0.5], ["Ga", "2d", 0.5, 0, 0.5], ["Ga", "8l", 0, 0.2825, 0.1386], ["Ga", "8l", 0, 0.368, 0.3449]], "relaxed_in": "r²SCAN", "starting_structure": "a calculated one from the Materials Project"}, "values": {"filled_shells": {"Lu 5d": {"electrons_per_atom": 2.2, "centre_eV": -3.35, "lower_mark_eV": -8.4, "upper_mark_eV": -0.7}, "Lu 4f": {"electrons_per_atom": 14.0, "centre_eV": -5.69, "lower_mark_eV": -5.8, "upper_mark_eV": -5.6}, "Pd 4d": {"electrons_per_atom": 9.2, "centre_eV": -4.14, "lower_mark_eV": -5.7, "upper_mark_eV": -2.4}, "Ga 4s": {"electrons_per_atom": 0.9, "centre_eV": -7.67, "lower_mark_eV": -10.7, "upper_mark_eV": -2.9}, "Ga 4p": {"electrons_per_atom": 2.2, "centre_eV": -4.17, "lower_mark_eV": -8.9, "upper_mark_eV": -1.3}}, "states_at_the_fermi_level_per_eV_per_atom": 0.16, "mean_states_per_eV_per_atom_in_ranges_from_the_fermi_level": {"−1.5 to 0 eV": 0.25, "−0.3 to 0 eV": 0.15, "0 to 0.3 eV": 0.25, "0 to 1.5 eV": 0.41}, "shares_at_the_fermi_level_percent": {"Lu 5d": 37, "Ga 4p": 35, "Ga 4s": 12, "Pd 4d": 11, "the rest": 6}, "states_at_the_fermi_level_per_eV_per_atom_of_its_element": {"Lu 5d": 0.28, "Lu 4f": 0.001, "Pd 4d": 0.12, "Ga 4s": 0.031, "Ga 4p": 0.089}}, "ground_state": {"method": "r²SCAN", "program": "our DFT code", "energy_above_hull_meV_per_atom": 0, "magnetic_order": "none"}, "notes_on_the_results": {"notes": ["Within 1.5 eV of the Fermi level the density of states, per eV and atom and averaged over about 0.1 eV, is highest (0.55) at +0.45 eV. Within 1.5 eV of the Fermi level it is lowest (0.15) at −0.10 eV."]}, "run_times": {"this_property": ["Our DFT code, r²SCAN single point with density of states (14 atoms, 9×9×9 k-mesh, 17×17×17 k-mesh for the density of states): 2.4 min on 16 vCPUs (AMD EPYC)."]}}